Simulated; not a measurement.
{"formula": "C11H12Cl2N2OS", "space_group": "P-1", "property": "refractive index and optical absorption", "method": {"name": "r²SCAN+rVV10 by independent particles, moved to HSE06's gap, without excitons, local fields, phonons or spin–orbit coupling", "program": "dft", "known_error": "In our tests on three crystals of molecules or rare-gas atoms the refractive index was 6 to 9% too high, partly because their relaxed cells are denser than the measured ones."}, "notes": ["Local fields, which are strong in a molecule or a molecular ion, would lower the index most along its bonds, and can halve the birefringence, though they hardly changed a carbonate's.", "The onsets rest on HSE06's gap, which is too narrow in such crystals, and leave out excitons, which lower a real edge and so take back much of that error, or reverse it. In our two tests, that gap lay 0.3 and 0.4 eV above the measured edge of absorption.", "Coordinates of k are in the reciprocal axes of the conventional cell.", "The remaining notes are on the crystal's structure and ground state.", "In a crystal of molecules, the gap in r²SCAN+rVV10 was typically 35 to 45% narrower than by G₀W₀ in our tests."], "structure": {"cell": {"a": 5.958, "b": 10.877, "c": 11.065, "alpha": 110.42, "beta": 99.83, "gamma": 105.28}, "sites": [["C", "2i", -0.0028, 0.343, 0.0955], ["C", "2i", 0.0411, 0.4847, 0.3264], ["C", "2i", 0.1178, 0.3965, 0.2319], ["C", "2i", 0.1406, 0.2502, 0.5724], ["C", "2i", 0.157, 0.4805, 0.7158], ["C", "2i", 0.2007, 0.6207, 0.9467], ["C", "2i", 0.2785, 0.5326, 0.8519], ["C", "2i", 0.2786, 0.9637, 0.826], ["C", "2i", 0.3491, 0.8457, 0.7387], ["C", "2i", 0.3931, 0.2168, 0.4152], ["C", "2i", 0.4492, 0.101, 0.3174], ["H", "2i", 0.1373, 0.5282, 0.4325], ["H", "2i", 0.1331, 0.9239, 0.8655], ["H", "2i", 0.1631, 0.0659, 0.4536], ["H", "2i", 0.1913, 0.7684, 0.6546], ["H", "2i", 0.2712, 0.3678, 0.2632], ["H", "2i", 0.2163, 0.0184, 0.7683], ["H", "2i", 0.2808, 0.0303, 0.2365], ["H", "2i", 0.3613, 0.4287, 0.5763], ["H", "2i", 0.4302, 0.5031, 0.8841], ["H", "2i", 0.433, 0.0416, 0.9119], ["H", "2i", 0.4057, 0.7896, 0.7963], ["H", "2i", 0.5014, 0.9615, 0.6304], ["O", "2i", 0.48, 0.3405, 0.4357], ["N", "2i", 0.2364, 0.3897, 0.6186], ["N", "2i", 0.2316, 0.172, 0.4793], ["S", "2i", 0.0798, 0.8307, 0.3768], ["Cl", "2i", 0.0979, 0.2335, 0.9809], ["Cl", "2i", 0.3459, 0.682, 0.1159]], "relaxed_in": "r²SCAN+rVV10", "starting_structure": "a measured one from the Crystallography Open Database"}, "values": {"refractive_index_at_long_wavelengths": 1.77, "electronic_permittivity": 3.14, "refractive_index_at_589_nm": 1.82, "refractive_index_at_589_nm_by_polarisation": {"at 43° from b": 1.75, "at 54° from b": 1.77, "at 44° from c": 1.92}, "birefringence_at_long_wavelengths": 0.145, "birefringence_at_589_nm": 0.162, "abbe_number": 24, "onset_of_direct_absorption_at_1_per_μm_eV": 4.16, "onset_above_band_gap_eV": 0.04, "onset_of_direct_absorption_at_10_per_μm_eV": 4.61, "direct_absorption_at_589_nm_per_μm": 0, "efficiency_of_an_ideal_solar_cell_0.5_μm_thick_by_direct_absorption_percent": 0.0}, "ground_state": {"method": "r²SCAN+rVV10", "program": "dft", "energy_above_hull_meV_per_atom": 251, "magnetic_order": "none"}, "notes_on_the_results": {"notes": ["Every transition is moved up by 0.88 eV, which makes the least direct gap 4.16 eV, as in HSE06. The band gap in HSE06 is 4.13 eV, and without phonons nothing is absorbed between the two.", "The transition across r²SCAN+rVV10's least direct gap, at a point near k = (−0.38, 0.21, 0.33), is weak: its Kane energy 2|p|²/m is 0.02 eV, as a mean over polarisations. The first transition at that point whose mean Kane energy is 1 eV or more lies 0.53 eV higher.", "Some polarisation reaches 1 per μm at 4.16 eV, and at 4.66 eV all of them do, a spread of 0.50 eV. The first polarisation lies at 15° from c and the last at 49° from a, 66° apart. In between, the strongest absorption falls back to 0.63 per μm, at 4.30 eV.", "Up to 11 eV, the mean ε₂, smoothed by 0.1 eV, has peaks of 3.3 at 4.7 eV, 4.9 at 6.0 eV and 1.6 at 8.2 eV.", "The remaining notes are on the crystal's structure and ground state.", "Its volume ends 7% smaller than in the measured structure from which it began. The calculation leaves out thermal and zero-point expansion."]}, "run_times": {"this_property": ["HSE06 single point with band energies (58 atoms, 12 k-points, bands at 5 k-points): 30 s on 32 vCPUs (Intel Xeon).", "r²SCAN+rVV10 single point with independent-particle optics (58 atoms, 36 k-points, 18-point k-mesh for the optics, 238 bands, k·p interpolation between the k-points): 29 s on 16 vCPUs (AMD EPYC).", "r²SCAN+rVV10 single point with independent-particle optics (58 atoms, 36 k-points, 1 k-point for the optics, 83 empty bands): 42 s on 16 vCPUs (Intel Xeon).", "Together these used 35 vCPU-minutes."]}}